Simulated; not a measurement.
{"material": "amorphous SiO₂/largely crystalline HfO₂ with an oxide layer of 75% Li and 25% Al", "family": "dipole layers between amorphous silica and largely crystalline hafnia", "design": {"dopant": "Al", "codopant": "Li", "share": 75}, "added_cations_1e14_per_cm2": {"Al": 1.81, "Li": 5.44}, "method": "Learned potentials made this structure. NEP89 quenched the two films, and PET-MAD relaxed them, and then, with every mass set to 25 u, melted the middle of the stack at 5000 K, held it at 3200 K for 4.5 ps, cooled it to 1400 K in 9 ps and then to 100 K, and relaxed it. r²SCAN at 500 eV (PAW, Γ point, dipole correction) then relaxed it for up to 12 steps, towards 0.12 eV/Å. Atoms tagged 0 stayed where the potentials put them, and those tagged 2 moved as one body. The undoped stacks' and crystalline oxides' values were calculated beforehand in the DFT code, with the same PAW files. A threshold shift is the vacuum step of a blank, which is the same stack with a layer of HfO₂, less this stack's.", "check_against_measurements": "This method missed its check: for six elements, differences between mean shifts were 0.32 V off, where 0.25 was allowed and predicting no change gives 0.44. That supports a large change's direction, and not its size. The other quantities are unchecked. Measured with Al alone, in other stacks: +40 mV for each 10¹⁴/cm² (Suarez-Segovia et al., IEEE Electron Device Letters), and +0.12 V for 0.56 nm of its oxide (Zheng et al., IEEE Transactions on Electron Devices, 2022). No measured shift was compared for Li.", "limits": "There is no silicon channel, gate metal or fixed charge, and the layer was put at the interface by hand. The potentials have no explicit long-range electrostatics. PET-MAD's energies favour large dipoles more than r²SCAN's do, so it probably exaggerates differences between layers. The slab's free faces can set its gap. The melt's height is fixed by an assumed volume for each oxide, which the added thickness mostly repeats.", "note": "This is one small glass. Its step scatters from glass to glass by 0.6 to 1.2 V, depending on the layer, so only the mean of many is a prediction. A state's shares are as the DFT code divides it among the atoms, and another division would give other shares.", "zero_of_the_shifts": "The blank only adds HfO₂ to HfO₂, which should shift nothing, yet its vacuum step lies 0.26 ± 0.05 V from that of the stack with no layer, for an unknown cause. So the zero of these shifts is unsure by about that much, and those from the blank were mostly more negative than the measured ones.", "threshold_shift_of_all_cells_V": {"mean": -0.633, "standard_error": 0.081, "cells": 126, "mean_from_the_stack_with_no_layer": -0.372}, "r2SCAN": {"vacuum_step_hafnia_less_silica_eV": -0.616, "slab_gap_eV": 4.229, "highest_filled_state_shares": {"O": 0.95, "Si": 0.0, "Hf": 0.05, "Li": 0.0, "Al": 0.0}, "lowest_empty_state_shares": {"O": 0.42, "Si": 0.01, "Hf": 0.56, "Li": 0.01, "Al": 0.0}, "threshold_shift_V": -0.884, "largest_force_left_eV_per_angstrom": 0.358, "dopants": {"Al": {"effective_coordination_number": 3.93, "oxygen_bond_angstrom": 1.741, "share_of_its_oxygens_on_Si": 0.43, "share_of_its_oxygens_on_Hf": 0.57}, "Li": {"effective_coordination_number": 2.88, "oxygen_bond_angstrom": 1.915, "share_of_its_oxygens_on_Si": 0.65, "share_of_its_oxygens_on_Hf": 0.41}}, "Si_O_Si_bridges": 41, "oxygens_on_one_Si": 14, "O_O_bonds": 0}, "structure_from_the_learned_potentials": {"cell_angstrom": [10.5, 10.5, 28.0], "elements": "O Si O O O O Si O O O Si O O O Si O O Si O Si O Si O O O Si O Si Si O Si Si O O O O Si O O O O O Si O O O O O Si Si Si Si O O O O O O O O Si O O Si Si Si O O Si O Si O O Hf O Hf Hf Hf Hf O Hf O Hf Hf O O Hf O Hf O Hf O Hf O O Hf O O O Hf O Hf O O O O O O O O O O Hf O O O O O O O O O O O Hf Hf Hf O Hf O O Hf O O O O Hf O Hf O Hf O O O Li Al Li O Al Li O O Li Li O O Li O", "tags": "01010000100110100100010101110100001000111101111011010101101111101001001111221122122112121211222211111221222112212122211112221221111212111222212111111111111111", "positions_angstrom": [[2.121, 7.28, 5.386], [5.779, 8.576, 10.1], [10.264, 1.556, 8.121], [3.55, 1.759, 15.214], [2.691, 8.242, 7.876], [8.355, 8.876, 6.941], [4.831, 10.38, 6.27], [0.05, 10.174, 6.161], [6.333, 7.639, 13.874], [6.27, 8.581, 8.509], [0.687, 0.964, 6.898], [2.162, 7.72, 12.78], [1.6, 2.811, 9.942], [10.127, 7.461, 5.758], [1.066, 8.082, 11.636], [0.096, 8.623, 8.173], [5.405, 4.219, 6.536], [4.493, 5.798, 10.111], [1.073, 3.748, 7.726], [0.381, 2.865, 8.881], [3.674, 9.359, 5.692], [9.674, 3.787, 11.22], [3.021, 3.514, 5.863], [6.884, 8.282, 11.289], [0.8, 4.905, 5.402], [5.868, 3.666, 14.964], [8.874, 6.628, 14.428], [4.616, 3.574, 12.079], [0.868, 6.426, 5.97], [7.068, 6.262, 16.549], [1.425, 3.586, 6.151], [3.498, 0.993, 8.493], [4.831, 1.484, 5.796], [4.603, 10.494, 7.862], [5.29, 10.052, 10.547], [6.742, 6.724, 6.779], [9.913, 8.779, 6.711], [4.023, 2.496, 8.095], [3.252, 0.854, 10.047], [0.629, 4.693, 11.349], [8.457, 9.045, 13.301], [8.578, 4.702, 11.855], [6.857, 8.356, 7.023], [2.966, 5.226, 10.022], [10.179, 7.354, 12.28], [9.588, 3.489, 9.607], [6.192, 2.057, 14.971], [1.055, 6.288, 7.589], [9.589, 7.946, 13.705], [0.548, 4.758, 15.532], [1.317, 7.613, 8.479], [8.146, 5.638, 15.527], [0.813, 2.128, 5.748], [0.792, 9.644, 11.433], [2.126, 0.716, 7.64], [5.153, 2.153, 11.466], [5.213, 4.892, 11.282], [6.137, 9.443, 6.027], [6.294, 10.261, 13.153], [1.328, 7.458, 10.091], [4.363, 0.701, 11.23], [9.965, 2.38, 11.983], [3.985, 8.935, 14.42], [5.452, 5.758, 7.15], [6.892, 8.779, 12.866], [3.242, 7.932, 6.358], [4.287, 6.706, 6.543], [4.643, 7.406, 10.321], [4.372, 2.923, 6.552], [5.309, 5.519, 8.756], [2.045, 4.125, 10.824], [1.289, 3.608, 16.405], [10.055, 1.881, 17.803], [5.974, 3.517, 18.172], [2.596, 3.36, 20.593], [4.347, 4.774, 21.078], [2.155, 7.98, 14.836], [9.465, 3.738, 18.235], [4.346, 10.022, 21.092], [6.101, 5.886, 20.798], [6.572, 6.774, 18.577], [9.595, 3.357, 20.597], [0.846, 4.772, 21.078], [2.49, 9.549, 18.172], [0.092, 4.148, 14.112], [2.596, 0.634, 20.796], [10.265, 7.525, 18.81], [4.345, 8.648, 22.564], [1.851, 1.649, 16.06], [7.843, 3.399, 22.551], [5.403, 8.043, 15.63], [8.78, 1.85, 14.437], [9.597, 2.106, 22.18], [2.596, 8.608, 20.608], [4.343, 3.402, 22.549], [0.848, 10.02, 21.092], [4.508, 7.038, 18.723], [9.501, 4.993, 16.333], [9.702, 8.566, 17.295], [3.191, 6.062, 17.839], [3.588, 0.414, 12.591], [7.848, 4.772, 21.082], [0.846, 6.206, 22.609], [7.836, 10.202, 19.05], [4.347, 0.963, 22.609], [6.094, 3.362, 20.594], [6.094, 8.61, 20.609], [1.798, 7.448, 18.174], [7.642, 4.659, 18.945], [0.847, 0.962, 22.61], [0.849, 3.401, 22.549], [6.307, 8.384, 17.461], [2.597, 7.353, 22.188], [2.313, 1.047, 17.902], [7.852, 6.206, 22.612], [9.596, 0.629, 20.801], [6.099, 0.635, 20.798], [7.747, 3.065, 17.072], [7.846, 0.322, 16.645], [0.353, 5.133, 18.803], [2.147, 9.561, 16.214], [9.598, 5.884, 20.794], [9.595, 8.606, 20.607], [4.347, 6.208, 22.608], [6.081, 10.363, 17.98], [7.845, 10.02, 21.094], [6.097, 2.11, 22.179], [7.263, 4.556, 14.647], [4.678, 0.398, 14.37], [5.389, 1.724, 18.166], [0.636, 9.708, 19.017], [2.598, 2.111, 22.178], [4.332, 9.894, 18.939], [2.595, 5.887, 20.793], [0.252, 8.598, 14.55], [4.297, 4.508, 18.851], [9.393, 10.45, 17.891], [7.847, 0.961, 22.614], [9.598, 7.353, 22.188], [0.847, 8.648, 22.564], [6.098, 7.355, 22.189], [5.214, 4.136, 16.35], [7.842, 8.646, 22.565], [5.039, 3.894, 13.591], [10.052, 5.519, 12.815], [7.774, 1.829, 15.8], [7.073, 5.276, 12.625], [5.35, 10.072, 16.083], [10.221, 2.436, 13.725], [0.098, 10.178, 9.88], [1.367, 6.129, 15.472], [3.0, 3.576, 12.007], [8.105, 0.593, 13.263], [3.098, 2.173, 19.121], [8.329, 7.179, 19.054], [3.796, 6.933, 16.083], [1.581, 0.336, 12.71], [0.935, 1.334, 14.311]]}, "structure_after_r2SCAN": {"cell_angstrom": [10.5, 10.5, 28.0], "elements": "O Si O O O O Si O O O Si O O O Si O O Si O Si O Si O O O Si O Si Si O Si Si O O O O Si O O O O O Si O O O O O Si Si Si Si O O O O O O O O Si O O Si Si Si O O Si O Si O O Hf O Hf Hf Hf Hf O Hf O Hf Hf O O Hf O Hf O Hf O Hf O O Hf O O O Hf O Hf O O O O O O O O O O Hf O O O O O O O O O O O Hf Hf Hf O Hf O O Hf O O O O Hf O Hf O Hf O O O Li Al Li O Al Li O O Li Li O O Li O", "tags": "01010000100110100100010101110100001000111101111011010101101111101001001111221122122112121211222211111221222112212122211112221221111212111222212111111111111111", "positions_angstrom": [[2.121, 7.28, 5.386], [5.85, 8.513, 10.096], [10.264, 1.556, 8.121], [3.787, 1.522, 15.175], [2.691, 8.242, 7.876], [8.355, 8.876, 6.941], [4.831, 10.38, 6.27], [0.05, 10.174, 6.161], [6.547, 7.346, 13.762], [6.27, 8.581, 8.509], [0.687, 0.964, 6.898], [2.371, 7.55, 12.665], [1.638, 2.75, 9.915], [10.127, 7.461, 5.758], [1.198, 7.989, 11.62], [0.096, 8.623, 8.173], [5.405, 4.219, 6.536], [4.542, 5.765, 10.136], [1.073, 3.748, 7.726], [0.381, 2.865, 8.881], [3.674, 9.359, 5.692], [9.814, 3.638, 11.261], [3.021, 3.514, 5.863], [7.022, 8.152, 11.2], [0.8, 4.905, 5.402], [6.13, 3.442, 14.873], [9.135, 6.398, 14.436], [4.746, 3.486, 12.044], [0.868, 6.426, 5.97], [7.386, 5.859, 16.588], [1.425, 3.586, 6.151], [3.498, 0.993, 8.493], [4.831, 1.484, 5.796], [4.603, 10.494, 7.862], [5.402, 9.996, 10.538], [6.742, 6.724, 6.779], [9.913, 8.779, 6.711], [4.023, 2.496, 8.095], [3.318, 0.813, 10.062], [0.735, 4.564, 11.396], [8.647, 8.791, 13.272], [8.718, 4.452, 12.007], [6.857, 8.356, 7.023], [3.02, 5.173, 10.057], [10.364, 7.169, 12.263], [9.619, 3.488, 9.646], [6.439, 1.83, 14.814], [1.055, 6.288, 7.589], [9.814, 7.738, 13.703], [0.838, 4.493, 15.387], [1.317, 7.613, 8.479], [8.45, 5.342, 15.514], [0.813, 2.128, 5.748], [0.946, 9.565, 11.625], [2.126, 0.716, 7.64], [5.27, 2.073, 11.416], [5.294, 4.822, 11.256], [6.137, 9.443, 6.027], [6.522, 10.024, 13.109], [1.396, 7.418, 10.076], [4.467, 0.633, 11.2], [10.224, 2.139, 11.847], [4.236, 8.698, 14.302], [5.452, 5.758, 7.15], [7.088, 8.539, 12.8], [3.242, 7.932, 6.358], [4.287, 6.706, 6.543], [4.698, 7.367, 10.369], [4.372, 2.923, 6.552], [5.309, 5.519, 8.756], [2.147, 4.032, 10.831], [1.723, 3.446, 16.253], [10.555, 1.468, 17.4], [6.42, 3.234, 18.036], [3.024, 2.9, 20.395], [4.775, 4.314, 20.881], [2.413, 7.701, 14.707], [9.927, 3.307, 18.124], [4.774, 9.561, 20.894], [6.529, 5.426, 20.601], [6.955, 6.669, 18.501], [10.023, 2.896, 20.399], [1.274, 4.311, 20.881], [2.883, 9.28, 18.029], [0.326, 3.82, 14.019], [3.024, 0.174, 20.598], [10.674, 7.235, 18.562], [4.773, 8.187, 22.366], [2.081, 1.446, 16.056], [8.271, 2.938, 22.354], [5.602, 7.787, 15.505], [9.015, 1.522, 14.211], [10.025, 1.645, 21.983], [3.024, 8.148, 20.411], [4.771, 2.942, 22.352], [1.276, 9.559, 20.894], [4.903, 6.596, 18.472], [9.846, 4.696, 16.253], [10.031, 8.198, 17.024], [3.564, 5.597, 17.652], [3.779, 0.286, 12.591], [8.276, 4.312, 20.884], [1.274, 5.746, 22.412], [8.281, 9.828, 18.824], [4.775, 0.503, 22.411], [6.522, 2.901, 20.397], [6.522, 8.149, 20.411], [2.148, 6.958, 17.994], [8.166, 4.142, 18.82], [1.275, 0.501, 22.413], [1.277, 2.94, 22.352], [6.721, 8.134, 17.243], [3.025, 6.892, 21.99], [2.771, 0.745, 17.797], [8.28, 5.745, 22.415], [10.024, 0.168, 20.603], [6.527, 0.174, 20.601], [8.114, 2.703, 16.874], [8.138, 0.001, 16.402], [0.901, 4.49, 18.672], [2.431, 9.221, 16.135], [10.026, 5.424, 20.597], [10.023, 8.145, 20.41], [4.775, 5.747, 22.41], [6.459, 10.1, 17.831], [8.273, 9.559, 20.896], [6.525, 1.649, 21.982], [7.544, 4.307, 14.587], [4.93, 0.202, 14.325], [5.78, 1.449, 18.024], [0.982, 9.318, 18.789], [3.026, 1.65, 21.98], [4.767, 9.479, 18.763], [3.023, 5.426, 20.596], [0.511, 8.424, 14.476], [4.644, 4.056, 18.711], [9.743, 10.07, 17.535], [8.275, 0.5, 22.416], [10.026, 6.892, 21.99], [1.275, 8.187, 22.366], [6.526, 6.895, 21.992], [5.49, 3.873, 16.27], [8.27, 8.186, 22.368], [5.267, 3.772, 13.536], [10.226, 5.345, 12.872], [8.041, 1.53, 15.588], [7.225, 5.14, 12.708], [5.538, 9.811, 16.026], [10.49, 2.125, 13.628], [0.456, 11.155, 10.913], [1.571, 5.885, 15.189], [3.123, 3.464, 11.991], [8.33, 0.253, 13.118], [3.738, 1.999, 18.81], [8.816, 6.653, 18.806], [4.046, 6.609, 15.892], [1.927, -0.117, 13.008], [1.19, 1.072, 14.304]]}, "run_times": ["melt and quench of 2 cells with the learned potential PET-MAD, 64 runs (158 atoms): 1,994 to 8,509 s each on 4 vCPUs (AMD EPYC, Intel Xeon).", "r²SCAN relaxation, 126 runs (158 atoms): 89 to 1,089 s each on 16 vCPUs (AMD EPYC, Intel Xeon).", "HSE06 single point, 4 runs (158 atoms): 384 to 628 s each on 16 vCPUs (AMD EPYC, Intel Xeon)."]}